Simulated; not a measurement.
{"formula": "BaCuPuTe3", "space_group": "Cmcm", "property": "magnetic ground state among collinear orders", "method": {"name": "r²SCAN+rVV10", "program": "dft", "known_error": "On compounds of Ce, Yb and the actinides in our tests, it told rightly whether a magnet has a net moment or is an antiferromagnet in 29 of 41, and gave moments to 30 of 43 that have no magnetic order."}, "notes": ["The moments are spins alone, and a site's is that within a sphere whose radius is about 0.4 of its atom's shortest bond.", "A label such as Te1 counts that element's sites, in the structure's order.", "A partly filled 5f shell has several states in r²SCAN, and a calculation can end in one that is up to 0.1 eV per atom above the lowest, with another gap and another ranking of the magnetic orders.", "The moments on plutonium are the spins alone, without the orbital moment, which opposes the spin and is usually as large or larger. The real moments on plutonium, and their order, may be quite different, or they may vanish. With five 5f electrons plutonium's real moment is about 1 μB at most, and with six it is zero, so a larger spin here doesn't mean a larger real moment.", "The fillings of the 5f orbitals in these states weren't compared, so some of the difference between them may not be a coupling of the spins.", "Spin–orbit coupling, which is left out, splits the 5f bands of plutonium, and may change the band gap markedly."], "caution": "Some of these results are doubtful; see the notes after them.", "structure": {"cell": {"a": 4.452, "b": 14.832, "c": 11.542}, "sites": [["Ba", "4c", 0, 0.2517, 0.25], ["Cu", "4c", 0, 0.534, 0.25], ["Pu", "4a", 0, 0, 0], ["Te", "4c", 0, 0.9303, 0.25], ["Te", "8f", 0, 0.3611, 0.5658]], "relaxed_in": "r²SCAN+rVV10", "starting_structure": "a calculated one from the Alexandria database"}, "values": {"magnetic_order": "antiferromagnetic", "kind_of_order_is_decided_in_this_method": true, "net_moment_μB_per_formula_unit": 0.0, "site_moments_μB": {"Cu": [0.03, -0.03], "Pu": [4.94, -4.94], "Te1": [0.04, -0.04], "Te2": [0.04, -0.04]}, "list_of_orders": [{"order": "the ground state's order (spins opposed in none of the Pu–Pu pairs at 4.45 Å, none at 5.77 Å and all at 7.75 Å)", "energy_meV_per_magnetic_atom": -39}, {"order": "spins opposed in none of the Pu–Pu pairs at 4.45 Å, half at 5.77 Å and none at 7.75 Å", "energy_meV_per_magnetic_atom": -34}, {"order": "spins opposed in none of the Pu–Pu pairs at 4.45 Å, half at 5.77 Å and all at 7.75 Å", "energy_meV_per_magnetic_atom": -34}, {"order": "spins opposed in all of the Pu–Pu pairs at 4.45 Å, none at 5.77 Å and half at 7.75 Å", "energy_meV_per_magnetic_atom": -30}, {"order": "spins opposed in none of the Pu–Pu pairs at 4.45 Å, all at 5.77 Å and none at 7.75 Å", "energy_meV_per_magnetic_atom": -28}, {"order": "parallel spins", "energy_meV_per_magnetic_atom": 0}]}, "ground_state": {"method": "r²SCAN+rVV10", "program": "dft", "energy_above_hull_meV_per_atom": 0}, "notes_on_the_results": {"notes": ["By their coarse meshes of k-points, the list's energies can be several meV off.", "Spins are parallel out to 7.29 Å, and opposed in all of the Pu–Pu pairs at 7.74 Å and in none at 8.90 Å. The spins form alternating (010) layers, 7.4 Å apart. The pairs that Te bridges at over 140° are Pu–Te–Pu at 5.77 Å (141°), all parallel.", "This is the lowest state found from nine collinear starts. The list's distances and energies, per Pu, are from rougher runs with fewer k-points, on the structure relaxed from parallel spins. With the two compared states relaxed and with the full k-points, this state lies 34 meV per Pu below parallel spins. The list leaves out further states, from −28 up. In the list, the state at 0 is a metal.", "Its bands and formation energy have no values with spin–orbit coupling, since the further runs for that didn't find the crystal's gap again, even without the coupling.", "The sizes of their spin moments in μB with the coupling, and in brackets without it, are: Pu 4.73 (4.93).", "In r²SCAN+rVV10, a gap as narrow as this crystal's is often half the real one, or less."]}}